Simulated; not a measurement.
{"series": "Core levels after adsorption of MoO2Cl2 on hydroxylated amorphous oxides", "what_changes": "the oxide", "about": "These values are gathered from the members' own records, and the series may have further members that aren't given here. A pair of members is compared in the methods that have both. The methods disagree on it if two put it in opposite orders, each by more than any stated margin, and it's otherwise too close to tell if one is within that margin. Signs are counted likewise. A percentage is null where the mean size is within the margin. Agreement between methods doesn't show that they're right.", "quantities": [{"quantity": "Mo 3d5/2 binding energy from the clean face's vacuum level, in eV", "methods_and_checks": ["Plane-wave PAW DFT in VASP 6.6.1, as the difference of total energies with and without a core hole, corrected on a surface for the hole's periodic images. Each functional takes the same structure, which r²SCAN+rVV10 in our DFT code relaxed, mostly from a learned potential's proposal. Each element's binding energies are tied to one measured line, so the functionals' agreement on their size shows little, and it's their changes between members that test them. The runs have a frozen core, and on our test molecules r²SCAN's 2p shifts of Al, Si, P and S were on average 6 to 7% larger than all-electron PySCF's, by up to 0.6 eV, and some metals' were off by as large a share or more. A small shift whose initial- and final-state parts nearly cancel can be off by a larger one. A member with unlike atoms of an element gives the sort that its note names. Unless the quantity names an element, that atom can be of another element from one member to the next, as the one that binds comes first. Outside metals each face has its own zero, its vacuum level, so a change of binding energy between faces includes that of their potentials, and spectra wouldn't show it as it stands. Members can differ in their site and coverage, and their own records have the known errors."], "members": [{"member": "amorphous InGaZnO₄ with 6.9 OH per nm²", "note": "3d5/2 of Mo in MoO2Cl2, bonded to 2 O and 2 Cl, and to 2 O of the surface; its own record has a doubt; its sort is unchecked against measurements. Its energy was slow to settle, probably as electrons drifted into a level that the hole pulls down, so every functional's value may include some or all of that transfer.", "r²SCAN": 237.15, "HSE06": 238.05, "PBEsol": 236.58}, {"member": "amorphous HfO₂ with 6.7 OH per nm²", "note": "3d5/2 of Mo in MoO2Cl2, bonded to 2 O and 2 Cl, and to 2 O of the surface; its own record has a doubt; its sort is unchecked against measurements. Its energy was slow to settle, probably as electrons drifted into a level that the hole pulls down, so every functional's value may include some or all of that transfer. Its values, but for PBEsol's, are from a second start, which stops sooner, with less transfer of electrons, and where a transfer is real the first may be the better.", "HSE06": 238.2, "PBEsol": 236.78}, {"member": "amorphous Ta₂O₅ with 4.7 OH per nm²", "note": "3d5/2 of Mo in MoO2Cl2, bonded to 2 O and 2 Cl, and to O of the surface; its own record has a doubt; its sort is unchecked against measurements. Its energy was slow to settle, probably as electrons drifted into a level that the hole pulls down, so every functional's value may include some or all of that transfer.", "r²SCAN": 236.77, "HSE06": 237.51, "PBEsol": 236.27}]}, {"quantity": "shift from free MoO2Cl2's Mo bonded to 2 O and 2 Cl, in eV", "methods_and_checks": ["Plane-wave PAW DFT in VASP 6.6.1, as the difference of total energies with and without a core hole, corrected on a surface for the hole's periodic images. Each functional takes the same structure, which r²SCAN+rVV10 in our DFT code relaxed, mostly from a learned potential's proposal. Each element's binding energies are tied to one measured line, so the functionals' agreement on their size shows little, and it's their changes between members that test them. The runs have a frozen core, and on our test molecules r²SCAN's 2p shifts of Al, Si, P and S were on average 6 to 7% larger than all-electron PySCF's, by up to 0.6 eV, and some metals' were off by as large a share or more. A small shift whose initial- and final-state parts nearly cancel can be off by a larger one. A member with unlike atoms of an element gives the sort that its note names. Unless the quantity names an element, that atom can be of another element from one member to the next, as the one that binds comes first. Outside metals each face has its own zero, its vacuum level, so a change of binding energy between faces includes that of their potentials, and spectra wouldn't show it as it stands. Members can differ in their site and coverage, and their own records have the known errors."], "members": [{"member": "amorphous InGaZnO₄ with 6.9 OH per nm²", "note": "3d5/2 of Mo in MoO2Cl2, bonded to 2 O and 2 Cl, and to 2 O of the surface; counted from free MoO2Cl2's Mo bonded to 2 O and 2 Cl; its own record has a doubt; its sort is unchecked against measurements. Its energy was slow to settle, probably as electrons drifted into a level that the hole pulls down, so every functional's value may include some or all of that transfer.", "r²SCAN": -2.47, "HSE06": -2.22, "PBEsol": -2.56}, {"member": "amorphous HfO₂ with 6.7 OH per nm²", "note": "3d5/2 of Mo in MoO2Cl2, bonded to 2 O and 2 Cl, and to 2 O of the surface; counted from free MoO2Cl2's Mo bonded to 2 O and 2 Cl; its own record has a doubt; its sort is unchecked against measurements. Its energy was slow to settle, probably as electrons drifted into a level that the hole pulls down, so every functional's value may include some or all of that transfer. Its values, but for PBEsol's, are from a second start, which stops sooner, with less transfer of electrons, and where a transfer is real the first may be the better.", "HSE06": -2.07, "PBEsol": -2.37}, {"member": "amorphous Ta₂O₅ with 4.7 OH per nm²", "note": "3d5/2 of Mo in MoO2Cl2, bonded to 2 O and 2 Cl, and to O of the surface; counted from free MoO2Cl2's Mo bonded to 2 O and 2 Cl; its own record has a doubt; its sort is unchecked against measurements. Its energy was slow to settle, probably as electrons drifted into a level that the hole pulls down, so every functional's value may include some or all of that transfer.", "r²SCAN": -2.85, "HSE06": -2.76, "PBEsol": -2.87}]}, {"quantity": "Cl 2p3/2 binding energy from the clean face's vacuum level, in eV", "methods_and_checks": ["Plane-wave PAW DFT in VASP 6.6.1, as the difference of total energies with and without a core hole, corrected on a surface for the hole's periodic images. Each functional takes the same structure, which r²SCAN+rVV10 in our DFT code relaxed, mostly from a learned potential's proposal. Each element's binding energies are tied to one measured line, so the functionals' agreement on their size shows little, and it's their changes between members that test them. The runs have a frozen core, and on our test molecules r²SCAN's 2p shifts of Al, Si, P and S were on average 6 to 7% larger than all-electron PySCF's, by up to 0.6 eV, and some metals' were off by as large a share or more. A small shift whose initial- and final-state parts nearly cancel can be off by a larger one. A member with unlike atoms of an element gives the sort that its note names. Unless the quantity names an element, that atom can be of another element from one member to the next, as the one that binds comes first. Outside metals each face has its own zero, its vacuum level, so a change of binding energy between faces includes that of their potentials, and spectra wouldn't show it as it stands. Members can differ in their site and coverage, and their own records have the known errors."], "members": [{"member": "amorphous InGaZnO₄ with 6.9 OH per nm²", "note": "2p3/2 of Cl in MoO2Cl2, bonded to Mo, and to Ga of the surface; its own record has a doubt; its sort is unchecked against measurements", "r²SCAN": 203.61, "HSE06": 203.69, "PBEsol": 203.57}, {"member": "amorphous HfO₂ with 6.7 OH per nm²", "note": "2p3/2 of Cl in MoO2Cl2, bonded to Mo; the mean of 1 at 203.14 and 1 at 203.60 in r²SCAN; its sort is unchecked against measurements", "r²SCAN": 203.37, "HSE06": 203.46, "PBEsol": 203.38}, {"member": "amorphous Ta₂O₅ with 4.7 OH per nm²", "note": "2p3/2 of Cl in MoO2Cl2, bonded to Mo; its sort is unchecked against measurements", "r²SCAN": 202.73, "HSE06": 202.78, "PBEsol": 202.81}], "agreement": {"margin": 0.1, "all methods": {"on_each_member's_sign": {"agree": 3, "disagree": 0}, "on_each_pair's_order": {"agree": 3, "disagree": 0}}, "HSE06 against r²SCAN": {"on_each_member's_sign": {"agree": 3, "disagree": 0}, "on_each_pair's_order": {"agree": 3, "disagree": 0}, "mean_difference": 0.0733, "mean_absolute_difference_as_percent_of_the_mean_size": 0.0, "mean_absolute_difference_in_changes_between_members_as_percent_of_their_mean_size": 4.5}, "PBEsol against r²SCAN": {"on_each_member's_sign": {"agree": 3, "disagree": 0}, "on_each_pair's_order": {"agree": 3, "disagree": 0}, "mean_difference": 0.0167, "mean_absolute_difference_as_percent_of_the_mean_size": 0.0, "mean_absolute_difference_in_changes_between_members_as_percent_of_their_mean_size": 13.6}}}, {"quantity": "shift from free MoO2Cl2's Cl bonded to Mo, in eV", "methods_and_checks": ["Plane-wave PAW DFT in VASP 6.6.1, as the difference of total energies with and without a core hole, corrected on a surface for the hole's periodic images. Each functional takes the same structure, which r²SCAN+rVV10 in our DFT code relaxed, mostly from a learned potential's proposal. Each element's binding energies are tied to one measured line, so the functionals' agreement on their size shows little, and it's their changes between members that test them. The runs have a frozen core, and on our test molecules r²SCAN's 2p shifts of Al, Si, P and S were on average 6 to 7% larger than all-electron PySCF's, by up to 0.6 eV, and some metals' were off by as large a share or more. A small shift whose initial- and final-state parts nearly cancel can be off by a larger one. A member with unlike atoms of an element gives the sort that its note names. Unless the quantity names an element, that atom can be of another element from one member to the next, as the one that binds comes first. Outside metals each face has its own zero, its vacuum level, so a change of binding energy between faces includes that of their potentials, and spectra wouldn't show it as it stands. Members can differ in their site and coverage, and their own records have the known errors."], "members": [{"member": "amorphous InGaZnO₄ with 6.9 OH per nm²", "note": "2p3/2 of Cl in MoO2Cl2, bonded to Mo, and to Ga of the surface; counted from free MoO2Cl2's Cl bonded to Mo; its own record has a doubt; its sort is unchecked against measurements", "r²SCAN": -2.93, "HSE06": -2.9, "PBEsol": -3.0}, {"member": "amorphous HfO₂ with 6.7 OH per nm²", "note": "2p3/2 of Cl in MoO2Cl2, bonded to Mo; the mean of 1 at -3.40 and 1 at -2.95 in r²SCAN; counted from free MoO2Cl2's Cl bonded to Mo; its sort is unchecked against measurements", "r²SCAN": -3.17, "HSE06": -3.13, "PBEsol": -3.19}, {"member": "amorphous Ta₂O₅ with 4.7 OH per nm²", "note": "2p3/2 of Cl in MoO2Cl2, bonded to Mo; counted from free MoO2Cl2's Cl bonded to Mo; its sort is unchecked against measurements", "r²SCAN": -3.82, "HSE06": -3.81, "PBEsol": -3.76}], "agreement": {"margin": 0.1, "all methods": {"on_each_member's_sign": {"agree": 3, "disagree": 0}, "on_each_pair's_order": {"agree": 3, "disagree": 0}}, "HSE06 against r²SCAN": {"on_each_member's_sign": {"agree": 3, "disagree": 0}, "on_each_pair's_order": {"agree": 3, "disagree": 0}, "mean_difference": 0.0267, "mean_absolute_difference_as_percent_of_the_mean_size": 0.8, "mean_absolute_difference_in_changes_between_members_as_percent_of_their_mean_size": 3.4}, "PBEsol against r²SCAN": {"on_each_member's_sign": {"agree": 3, "disagree": 0}, "on_each_pair's_order": {"agree": 3, "disagree": 0}, "mean_difference": -0.01, "mean_absolute_difference_as_percent_of_the_mean_size": 1.5, "mean_absolute_difference_in_changes_between_members_as_percent_of_their_mean_size": 14.6}}}, {"quantity": "O 1s binding energy from the clean face's vacuum level, in eV", "methods_and_checks": ["Plane-wave PAW DFT in VASP 6.6.1, as the difference of total energies with and without a core hole, corrected on a surface for the hole's periodic images. Each functional takes the same structure, which r²SCAN+rVV10 in our DFT code relaxed, mostly from a learned potential's proposal. Each element's binding energies are tied to one measured line, so the functionals' agreement on their size shows little, and it's their changes between members that test them. The runs have a frozen core, and on our test molecules r²SCAN's 2p shifts of Al, Si, P and S were on average 6 to 7% larger than all-electron PySCF's, by up to 0.6 eV, and some metals' were off by as large a share or more. A small shift whose initial- and final-state parts nearly cancel can be off by a larger one. A member with unlike atoms of an element gives the sort that its note names. Unless the quantity names an element, that atom can be of another element from one member to the next, as the one that binds comes first. Outside metals each face has its own zero, its vacuum level, so a change of binding energy between faces includes that of their potentials, and spectra wouldn't show it as it stands. Members can differ in their site and coverage, and their own records have the known errors."], "members": [{"member": "amorphous InGaZnO₄ with 6.9 OH per nm²", "note": "1s of O in MoO2Cl2, bonded to Mo, and to Zn of the surface; its own record has a doubt; its sort is unchecked against measurements", "r²SCAN": 535.84, "HSE06": 535.95, "PBEsol": 535.84}, {"member": "amorphous HfO₂ with 6.7 OH per nm²", "note": "1s of O in MoO2Cl2, bonded to Mo, and to Hf of the surface; its sort is unchecked against measurements", "r²SCAN": 535.55, "HSE06": 535.61, "PBEsol": 535.59}, {"member": "amorphous Ta₂O₅ with 4.7 OH per nm²", "note": "1s of O in MoO2Cl2, bonded to Mo; the mean of 1 at 534.98 and 1 at 535.43 in r²SCAN; its sort is unchecked against measurements", "r²SCAN": 535.21, "HSE06": 535.27, "PBEsol": 535.29}], "agreement": {"margin": 0.1, "all methods": {"on_each_member's_sign": {"agree": 3, "disagree": 0}, "on_each_pair's_order": {"agree": 3, "disagree": 0}}, "HSE06 against r²SCAN": {"on_each_member's_sign": {"agree": 3, "disagree": 0}, "on_each_pair's_order": {"agree": 3, "disagree": 0}, "mean_difference": 0.0767, "mean_absolute_difference_as_percent_of_the_mean_size": 0.0, "mean_absolute_difference_in_changes_between_members_as_percent_of_their_mean_size": 7.9}, "PBEsol against r²SCAN": {"on_each_member's_sign": {"agree": 3, "disagree": 0}, "on_each_pair's_order": {"agree": 3, "disagree": 0}, "mean_difference": 0.04, "mean_absolute_difference_as_percent_of_the_mean_size": 0.0, "mean_absolute_difference_in_changes_between_members_as_percent_of_their_mean_size": 12.7}}}, {"quantity": "shift from free MoO2Cl2's O bonded to Mo, in eV", "methods_and_checks": ["Plane-wave PAW DFT in VASP 6.6.1, as the difference of total energies with and without a core hole, corrected on a surface for the hole's periodic images. Each functional takes the same structure, which r²SCAN+rVV10 in our DFT code relaxed, mostly from a learned potential's proposal. Each element's binding energies are tied to one measured line, so the functionals' agreement on their size shows little, and it's their changes between members that test them. The runs have a frozen core, and on our test molecules r²SCAN's 2p shifts of Al, Si, P and S were on average 6 to 7% larger than all-electron PySCF's, by up to 0.6 eV, and some metals' were off by as large a share or more. A small shift whose initial- and final-state parts nearly cancel can be off by a larger one. A member with unlike atoms of an element gives the sort that its note names. Unless the quantity names an element, that atom can be of another element from one member to the next, as the one that binds comes first. Outside metals each face has its own zero, its vacuum level, so a change of binding energy between faces includes that of their potentials, and spectra wouldn't show it as it stands. Members can differ in their site and coverage, and their own records have the known errors."], "members": [{"member": "amorphous InGaZnO₄ with 6.9 OH per nm²", "note": "1s of O in MoO2Cl2, bonded to Mo, and to Zn of the surface; counted from free MoO2Cl2's O bonded to Mo; its own record has a doubt; its sort is unchecked against measurements", "r²SCAN": -2.55, "HSE06": -2.5, "PBEsol": -2.63}, {"member": "amorphous HfO₂ with 6.7 OH per nm²", "note": "1s of O in MoO2Cl2, bonded to Mo, and to Hf of the surface; counted from free MoO2Cl2's O bonded to Mo; its sort is unchecked against measurements", "r²SCAN": -2.85, "HSE06": -2.84, "PBEsol": -2.87}, {"member": "amorphous Ta₂O₅ with 4.7 OH per nm²", "note": "1s of O in MoO2Cl2, bonded to Mo; the mean of 1 at -3.41 and 1 at -2.96 in r²SCAN; counted from free MoO2Cl2's O bonded to Mo; its sort is unchecked against measurements", "r²SCAN": -3.19, "HSE06": -3.17, "PBEsol": -3.17}], "agreement": {"margin": 0.1, "all methods": {"on_each_member's_sign": {"agree": 3, "disagree": 0}, "on_each_pair's_order": {"agree": 3, "disagree": 0}}, "HSE06 against r²SCAN": {"on_each_member's_sign": {"agree": 3, "disagree": 0}, "on_each_pair's_order": {"agree": 3, "disagree": 0}, "mean_difference": 0.0267, "mean_absolute_difference_as_percent_of_the_mean_size": 0.9, "mean_absolute_difference_in_changes_between_members_as_percent_of_their_mean_size": 6.2}, "PBEsol against r²SCAN": {"on_each_member's_sign": {"agree": 3, "disagree": 0}, "on_each_pair's_order": {"agree": 3, "disagree": 0}, "mean_difference": -0.0267, "mean_absolute_difference_as_percent_of_the_mean_size": 1.4, "mean_absolute_difference_in_changes_between_members_as_percent_of_their_mean_size": 15.6}}}, {"quantity": "shift from the substrate's own line, of a surface atom that the species has changed, in eV", "methods_and_checks": ["Plane-wave PAW DFT in VASP 6.6.1, as the difference of total energies with and without a core hole, corrected on a surface for the hole's periodic images. Each functional takes the same structure, which r²SCAN+rVV10 in our DFT code relaxed, mostly from a learned potential's proposal. Each element's binding energies are tied to one measured line, so the functionals' agreement on their size shows little, and it's their changes between members that test them. The runs have a frozen core, and on our test molecules r²SCAN's 2p shifts of Al, Si, P and S were on average 6 to 7% larger than all-electron PySCF's, by up to 0.6 eV, and some metals' were off by as large a share or more. A small shift whose initial- and final-state parts nearly cancel can be off by a larger one. A member with unlike atoms of an element gives the sort that its note names. Unless the quantity names an element, that atom can be of another element from one member to the next, as the one that binds comes first. Outside metals each face has its own zero, its vacuum level, so a change of binding energy between faces includes that of their potentials, and spectra wouldn't show it as it stands. Members can differ in their site and coverage, and their own records have the known errors."], "members": [{"member": "amorphous InGaZnO₄ with 6.9 OH per nm²", "note": "2p3/2 of surface Zn bonded to 3 O, and to O of the species; its own record has a doubt; its sort is unchecked against measurements", "r²SCAN": 0.26, "HSE06": 0.27, "PBEsol": 0.23}, {"member": "amorphous HfO₂ with 6.7 OH per nm²", "note": "4f7/2 of surface Hf bonded to 6 O, and to O of the species; its sort is unchecked against measurements", "r²SCAN": 0.58, "HSE06": 0.61, "PBEsol": 0.52}, {"member": "amorphous Ta₂O₅ with 4.7 OH per nm²", "note": "1s of surface O bonded to Ta, and to Mo of the species; its sort is unchecked against measurements", "r²SCAN": -0.38, "HSE06": -0.46, "PBEsol": -0.36}], "agreement": {"margin": 0.1, "all methods": {"on_each_member's_sign": {"agree": 3, "disagree": 0}, "on_each_pair's_order": {"agree": 3, "disagree": 0}}, "HSE06 against r²SCAN": {"on_each_member's_sign": {"agree": 3, "disagree": 0}, "on_each_pair's_order": {"agree": 3, "disagree": 0}, "mean_difference": -0.0133, "mean_absolute_difference_as_percent_of_the_mean_size": 9.8, "mean_absolute_difference_in_changes_between_members_as_percent_of_their_mean_size": 11.5}, "PBEsol against r²SCAN": {"on_each_member's_sign": {"agree": 3, "disagree": 0}, "on_each_pair's_order": {"agree": 3, "disagree": 0}, "mean_difference": -0.0233, "mean_absolute_difference_as_percent_of_the_mean_size": 9.0, "mean_absolute_difference_in_changes_between_members_as_percent_of_their_mean_size": 8.3}}}]}